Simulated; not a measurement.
{"formula": "GeSi", "space_group": "F-43m", "property": "a dopant's or impurity's charge states, levels and formation energy", "of": {"defect": "Ir on Ge's site"}, "series": ["Guests on Ge's site in GeSi (F-43m)", "Ir on Ge's site in different crystals"], "results": {"r²SCAN": {"method": {"name": "r²SCAN supercell at one k-point, searched from several starting structures in PBEsol, corrected for its size, and set against HSE06's band edges, with the energies of the states that are stable or nearly so from a larger supercell of 128 atoms at four k-points", "program": "VASP 6.6.1 for the supercells and the alignment of the band edges, and our DFT code for the host's permittivities, gap in HSE06 and competing phases, with our own scripts for the search, the relaxations and the size correction", "known_error": "As it's run here, against 33 measured levels of 4d and 5d metals on a site (21 in Si or Ge), this method was 0.18 eV off on average, or 14% of the gap (35% at worst), and mostly too high, where guessing mid-gap is 26% off. Any that it didn't find in the gap (5) count as at its edge. That passed our mark. The tests of the method as it's run here weren't blind: the calculation, and our rules for which values count, were refined after results on those cases had been seen, though nothing was fitted to them. Formation energies were checked only for 8 interstitial 3d metals in Si, and were 0.43 eV (16%) from measured ones on average, and mostly too low.", "formation_energies": "They are VASP's, all raised by 0.02 eV, which is our DFT code's difference from it on single points at a charge of 0, each with its own elements. That is because VASP's PAW files here are lighter."}, "values": {"host_band_gap_in_HSE06_eV": 1.09, "stable_charges": [1, 0, -1], "transition_levels": [{"charges": "+1/0", "above_valence_band_eV": 0.35, "below_conduction_band_eV": 0.74}, {"charges": "0/-1", "above_valence_band_eV": 0.79, "below_conduction_band_eV": 0.3}], "formation_energy_with_fermi_level_at_valence_band_top_eV": {"+1": 1.69, "0": 2.04, "-1": 2.84, "-2": 4.11, "-3": 5.79}, "formation_energy_with_fermi_level_in_mid_gap_eV": 2.04, "growth_for_these_energies": {"favours_the_defect": "most", "chemical_potentials_from_elements_at_0_K_eV": {"Ir": -1.78, "Ge": 0.0}, "in_equilibrium_with": ["the phases into which the crystal would decompose, in its place", "elemental Ge", "elemental Si", "solid Ir₃Si₅ from the Materials Project"]}, "unpaired_electrons": {"+1": 0, "0": 1, "-1": 0}, "capture_of_a_carrier": {"check_of_the_relaxation_energy": {"method": "r²SCAN in VASP, on its own structures, corrected for each cell's size", "in_the_first_supercell_at_one_k_point_eV": 0.2, "in_128_atoms_with_four_k_points_eV": 0.04, "note": "If the defect's level is nearly degenerate, those four can hide a real Jahn–Teller distortion, and that cell's value may itself be too low."}, "doubt": "In r²SCAN a larger supercell with four k-points makes the relaxation energy 80% lower. If the defect's level is nearly degenerate, those four can hide a real Jahn–Teller distortion, and that cell's value may itself be too low. Neither cell's value is known to be right. This capture's own is the first cell's, so it and the distance, Huang–Rhys factor, barrier and emission that go with it can't be trusted. The zero-phonon line doesn't depend on it.", "charge_before": 1, "captures": "electron", "zero_phonon_line_eV": 0.74, "relaxation_energy_eV": 0.2, "mean_phonon_energy_meV": 32, "huang_rhys_factor": null, "classical_barrier_to_nonradiative_capture_eV": null, "emission_peak_if_radiative_eV": null, "emission_width_at_300_K_eV": null}}, "bader_charges": {"method": "Bader's partition of r²SCAN's density in our DFT code, on VASP's structures and spins, in units of e. They are usually much smaller than formal charges.", "by_the_cell's_charge": {"+1": {"guest": -1.89, "atom_that_it_replaces": -0.35, "nearest_neighbours": [{"element": "Si", "count": 4, "mean_charge": 0.71, "in_the_perfect_crystal": 0.35}]}, "0": {"guest": -2.07, "atom_that_it_replaces": -0.35, "nearest_neighbours": [{"element": "Si", "count": 4, "mean_charge": 0.77, "in_the_perfect_crystal": 0.35}]}, "−1": {"guest": -2.23, "atom_that_it_replaces": -0.35, "nearest_neighbours": [{"element": "Si", "count": 4, "mean_charge": 0.83, "in_the_perfect_crystal": 0.35}]}}}, "second_code": {"method": "Our DFT code repeated the stable states in r²SCAN as single points on VASP's structures and spins, with its own PAW files and its own energies of the elements. It then searched each for a lower electronic state, with the spin free and the atoms held. The structures, the band edges, any change in a larger supercell and any hydrogen-like estimate are taken from the first calculation, so those aren't checked.", "levels_above_valence_band": {"(+1/0)": {"VASP_eV": 0.35, "dft_eV": 0.35, "difference_as_percent_of_the_gap": 0.2}, "(0/−1)": {"VASP_eV": 0.79, "dft_eV": 0.79, "difference_as_percent_of_the_gap": -0.1}}, "formation_energy_from_the_elements_in_mid_gap": {"VASP_eV": 0.25, "dft_eV": 0.27, "difference_as_percent": 7.2}, "search_by_charge": {"+1": "It found no state more than 0.05 eV lower.", "0": "It found no state more than 0.05 eV lower.", "−1": "It found no state more than 0.05 eV lower."}}, "g0w0": {"method": "Our DFT code ran G₀W₀ from r²SCAN, without spin–orbit coupling, on the host's own cell, with a k-mesh of 4×4×4, and on the defect's closed shells, with the supercell's 54 sites and one k-point. A closed shell's quasiparticle gives the level with the atoms held, and our own code corrects that for the cell's size, taking its charge as a point. VASP's energy of the relaxation that follows is added where an electron leaves, and subtracted where one arrives. A level that takes several electrons at once is the mean of its steps. These levels weren't converged in the cell's size or checked against measurements, and a d or f level can depend strongly on the functional from which G₀W₀ starts.", "host's_gap_eV": 1.18, "levels": {"(+1/0)": {"r²SCAN's_level_as_percent_of_HSE06's_gap": 32, "G₀W₀'s_level_above_its_valence_band_eV": 0.4, "as_percent_of_its_gap": 34, "steps": [{"from_charge": 1, "to_charge": 0, "G₀W₀'s_level_with_the_atoms_held_eV": 0.34, "r²SCAN's_relaxation_energy_eV": 0.2, "change_in_a_larger_supercell_eV": 0.25}]}, "(0/−1)": {"r²SCAN's_level_as_percent_of_HSE06's_gap": 73, "G₀W₀'s_level_above_its_valence_band_eV": 0.86, "as_percent_of_its_gap": 74, "steps": [{"from_charge": -1, "to_charge": 0, "G₀W₀'s_level_with_the_atoms_held_eV": 0.31, "r²SCAN's_relaxation_energy_eV": 0.2, "change_in_a_larger_supercell_eV": 0.35}]}}}}, "HSE06": {"method": {"name": "HSE06 supercell at one k-point, with the atoms relaxed from where r²SCAN left them after a search in PBEsol, and corrected for its size, with r²SCAN's changes of energy in a larger supercell of 128 atoms at four k-points", "program": "Our DFT code, after the semilocal runs in VASP 6.6.1, with our own scripts for the search, the relaxations and the size correction", "known_error": "As it's run here, against 33 measured levels of 4d and 5d metals on a site (21 in Si or Ge), this method was 0.12 eV off on average, or 10% of the gap (32% at worst), and mostly too high, where guessing mid-gap is 26% off. Any that it didn't find in the gap (6) count as at its edge. That passed our mark. The tests of the method as it's run here weren't blind: the calculation, and our rules for which values count, were refined after results on those cases had been seen, though nothing was fitted to them."}, "values": {"host_band_gap_eV": 1.09, "stable_charges": [1, 0, -1], "transition_levels": [{"charges": "+1/0", "above_valence_band_eV": 0.31, "below_conduction_band_eV": 0.79}, {"charges": "0/-1", "above_valence_band_eV": 0.71, "below_conduction_band_eV": 0.38}]}}, "DD-RSH-CAM": {"method": {"name": "DD-RSH-CAM supercell at one k-point, with the atoms relaxed from where r²SCAN left them after a search in PBEsol, and corrected for its size, with r²SCAN's changes of energy in a larger supercell of 128 atoms at four k-points", "program": "Our DFT code, after the semilocal runs in VASP 6.6.1, with our own scripts for the search, the relaxations and the size correction", "known_error": "As it's run here, against 31 measured levels of 4d and 5d metals on a site (21 in Si or Ge), this method was 0.17 eV off on average, or 13% of the gap (32% at worst), and mostly too high, where guessing mid-gap is 25% off. Any that it didn't find in the gap (6) count as at its edge. That passed our mark. It gave no value for 2 more. The tests of the method as it's run here weren't blind: the calculation, and our rules for which values count, were refined after results on those cases had been seen, though nothing was fitted to them."}, "values": {"host_band_gap_eV": 1.01, "stable_charges": [1, 0, -1], "transition_levels": [{"charges": "+1/0", "above_valence_band_eV": 0.31, "below_conduction_band_eV": 0.7}, {"charges": "0/-1", "above_valence_band_eV": 0.69, "below_conduction_band_eV": 0.32}]}}}, "formation_energy_from_the_elements_in_mid_gap": {"about": "The guest comes from its element at 0 K, and any atom that it replaces returns to its own, so no compound limits their chemical potentials. The Fermi level is in the middle of HSE06's gap, and each method has its own lowest charge there. The elements have r²SCAN's structures and magnetic orders in each method, but for weak moments and moves worth under 0.05 eV, and any change that r²SCAN found in a larger supercell is added in each. Unless it's noted otherwise, the r²SCAN and rev-vdW-DF2 values are VASP's, shifted by our DFT code's difference from it on single points in r²SCAN. The HSE06 value comes from the same code and supercells as its levels, with no dispersion forces. The rev-vdW-DF2 value comes from single points in VASP on r²SCAN's structures and spins, at each charge within 0.5 eV of the lowest in r²SCAN. HSE06's and rev-vdW-DF2's formation energies haven't been checked against measurements. HSE06's value rests on elemental Ir, and a hybrid is poorly suited to a metal with partly filled d bands.", "r²SCAN": {"program": "VASP, shifted towards our DFT code", "charge": 0, "energy_eV": 0.27}, "HSE06": {"program": "our DFT code", "charge": 0, "energy_eV": 0.39, "by_charge_with_fermi_level_at_valence_band_top_eV": {"+1": 0.08, "0": 0.39, "−1": 1.1}}, "rev-vdW-DF2": {"program": "VASP, shifted towards our DFT code", "charge": 0, "energy_eV": 0.32}, "agreement": {"on_the_sign": "they agree", "spread_eV": 0.12, "spread_as_percent_of_the_mean_size": 37}}, "explaining_quantities": {"about": "These are for the first supercell, and the charges that came out stable, except those whose energy is only an estimate. Each functional relaxes from the last one's structure, and stops once it's predicted to gain under 8 meV more (16 in r²SCAN, after its first step), so distances may be a few hundredths of an Å off its own minimum, or still the last one's. One k-point can split bonds that should be equal, by as much as 6% for a soft centre in a narrow gap, and so a splitting of that size doesn't show a real distortion. A guest's move off its site may be false too. Orbitals are Kohn–Sham ones at the supercell's one k-point, which misses the band edges, and count from that functional's own valence-band top with no correction for the cell's charge, so they aren't transition levels. The nearest atoms needn't all be bonded.", "host_band_edges_on_r²SCAN's_structure_with_the_mean_potentials_aligned": {"r²SCAN": {"valence_band_top_eV": 0.0, "conduction_band_bottom_eV": 0.78}, "HSE06": {"valence_band_top_eV": -0.21, "conduction_band_bottom_eV": 0.89}}, "host_static_permittivity_in_r²SCAN_principal_values": [13.0, 13.0, 13.0], "r²SCAN": {"moments_and_shares": "within VASP's atomic spheres", "nearest_atoms_of_the_replaced_atom_Å": {"Si": [2.4, 2.4, 2.41, 2.4]}, "by_charge": {"+1": {"nearest_atoms_Å": {"Si": [2.34, 2.34, 2.34, 2.34]}, "guest_off_its_site_Å": 0.05, "largest_move_of_a_host_atom_Å": 0.1, "the_cell's_moment_μB": 0, "highest_filled_orbital": {"eV": -0.42, "percent_on_the_guest": 6}, "lowest_empty_orbital": {"eV": 0.19, "percent_on_the_guest": 40}}, "0": {"nearest_atoms_Å": {"Si": [2.31, 2.32, 2.32, 2.32]}, "guest_off_its_site_Å": 0.08, "largest_move_of_a_host_atom_Å": 0.13, "the_cell's_moment_μB": 1, "moment_on_the_guest_μB": 0.22, "highest_filled_orbital": {"eV": -0.16, "percent_on_the_guest": 36}, "lowest_empty_orbital": {"eV": 0.35, "percent_on_the_guest": 40}}, "-1": {"nearest_atoms_Å": {"Si": [2.28, 2.29, 2.29, 2.3]}, "guest_off_its_site_Å": 0.23, "largest_move_of_a_host_atom_Å": 0.25, "the_cell's_moment_μB": 0, "highest_filled_orbital": {"eV": -0.05, "percent_on_the_guest": 34}, "lowest_empty_orbital": {"eV": 0.92, "percent_on_the_guest": 37}}}}, "HSE06": {"moments_and_shares": "Hirshfeld's and Voronoi's, in our DFT code", "nearest_atoms_of_the_replaced_atom_Å": {"Si": [2.4, 2.4, 2.41, 2.4]}, "by_charge": {"+1": {"no_atom_moved_in_this_functional": true, "nearest_atoms_Å": {"Si": [2.34, 2.34, 2.34, 2.34]}, "guest_off_its_site_Å": 0.05, "largest_move_of_a_host_atom_Å": 0.1, "the_cell's_moment_μB": 0, "highest_filled_orbital": {"eV": -0.47, "percent_on_the_guest": 3}, "lowest_empty_orbital": {"eV": 0.55, "percent_on_the_guest": 25}}, "0": {"no_atom_moved_in_this_functional": true, "nearest_atoms_Å": {"Si": [2.31, 2.32, 2.32, 2.32]}, "guest_off_its_site_Å": 0.08, "largest_move_of_a_host_atom_Å": 0.13, "the_cell's_moment_μB": 1, "moment_on_the_guest_μB": 0.3, "highest_filled_orbital": {"eV": -0.17, "percent_on_the_guest": 21}, "lowest_empty_orbital": {"eV": 0.7, "percent_on_the_guest": 24}}, "-1": {"nearest_atoms_Å": {"Si": [2.27, 2.28, 2.29, 2.29]}, "guest_off_its_site_Å": 0.25, "largest_move_of_a_host_atom_Å": 0.27, "the_cell's_moment_μB": 0, "highest_filled_orbital": {"eV": -0.18, "percent_on_the_guest": 18}, "lowest_empty_orbital": {"eV": 1.26, "percent_on_the_guest": 23}}}}, "DD-RSH-CAM": {"moments_and_shares": "Hirshfeld's and Voronoi's, in our DFT code", "nearest_atoms_of_the_replaced_atom_Å": {"Si": [2.4, 2.4, 2.41, 2.4]}, "by_charge": {"+1": {"nearest_atoms_Å": {"Si": [2.32, 2.32, 2.33, 2.33]}, "guest_off_its_site_Å": 0.06, "largest_move_of_a_host_atom_Å": 0.13, "the_cell's_moment_μB": 0, "highest_filled_orbital": {"eV": -0.46, "percent_on_the_guest": 3}, "lowest_empty_orbital": {"eV": 0.51, "percent_on_the_guest": 23}}, "0": {"nearest_atoms_Å": {"Si": [2.29, 2.3, 2.3, 2.31]}, "guest_off_its_site_Å": 0.09, "largest_move_of_a_host_atom_Å": 0.15, "the_cell's_moment_μB": 1, "moment_on_the_guest_μB": 0.28, "highest_filled_orbital": {"eV": -0.21, "percent_on_the_guest": 19}, "lowest_empty_orbital": {"eV": 0.6, "percent_on_the_guest": 22}}, "-1": {"nearest_atoms_Å": {"Si": [2.26, 2.27, 2.27, 2.28]}, "guest_off_its_site_Å": 0.25, "largest_move_of_a_host_atom_Å": 0.28, "the_cell's_moment_μB": 0, "highest_filled_orbital": {"eV": -0.19, "percent_on_the_guest": 17}, "lowest_empty_orbital": {"eV": 1.22, "percent_on_the_guest": 21}}}}}, "structure": {"host": {"relaxed_in": "r²SCAN", "relaxed_by": "our DFT code", "cell": {"a": 5.547}, "sites": [["Ge", "4a", 0, 0, 0], ["Si", "4c", 0.25, 0.25, 0.25]], "starting_structure": "a calculated one from the Materials Project"}, "defect_in_r²SCAN": {"supercell_vectors_Å": [[-8.32, 0.0, 8.32], [0.0, 8.32, 8.32], [-8.32, 8.32, 0.0]], "the_16_nearest_atoms_from_the_guest_by_charge_Å": {"+1": [["Si", -1.33, 1.39, -1.33], ["Si", 1.33, 1.4, 1.33], ["Si", 1.37, -1.31, -1.38], ["Si", -1.38, -1.31, 1.37], ["Ge", 2.77, -2.72, 0.02], ["Ge", 0.01, -2.71, 2.78], ["Ge", -0.03, -2.71, -2.78], ["Ge", -2.78, -2.71, -0.03], ["Ge", 2.76, 0.07, 2.76], ["Ge", -2.76, 0.07, -2.76], ["Ge", 2.78, 0.09, -2.79], ["Ge", -2.79, 0.09, 2.78], ["Ge", 0.03, 2.82, -2.76], ["Ge", -2.77, 2.82, 0.03], ["Ge", -0.04, 2.82, 2.76], ["Ge", 2.76, 2.82, -0.04]], "0": [["Si", 1.4, 1.19, 1.4], ["Si", 1.33, -1.38, -1.3], ["Si", -1.3, -1.38, 1.33], ["Si", -1.39, 1.23, -1.4], ["Ge", 2.77, 2.67, 0.01], ["Ge", -2.77, 2.68, 0.0], ["Ge", 0.01, 2.67, 2.77], ["Ge", -0.01, 2.68, -2.77], ["Ge", -2.76, -0.04, 2.77], ["Ge", 2.77, -0.04, -2.76], ["Ge", -2.75, -2.82, 0.0], ["Ge", 0.0, -2.82, -2.75], ["Ge", 2.77, -2.82, 0.01], ["Ge", 0.01, -2.82, 2.77], ["Ge", -2.8, -0.08, -2.8], ["Ge", 2.81, -0.08, 2.81]], "-1": [["Si", 1.46, 0.94, 1.47], ["Si", -1.21, -1.45, 1.29], ["Si", 1.28, -1.45, -1.22], ["Si", -1.44, 1.03, -1.47], ["Ge", 2.78, 2.48, 0.07], ["Ge", -2.76, 2.51, -0.04], ["Ge", 0.07, 2.49, 2.79], ["Ge", -0.03, 2.52, -2.78], ["Ge", -2.72, -0.19, 2.76], ["Ge", 2.77, -0.19, -2.73], ["Ge", -2.71, -2.94, 0.03], ["Ge", 0.04, -2.94, -2.71], ["Ge", -2.83, -0.25, -2.83], ["Ge", 2.76, -2.93, 0.01], ["Ge", 0.01, -2.94, 2.76], ["Ge", 2.88, -0.26, 2.88]]}}}, "notes": {"on all the methods": ["Charges from +1 to −3 were calculated, in a supercell of 54 atoms whose images lie 11.8 Å apart. There, at one mean-value k-point, away from Γ, VASP relaxed 34 defect structures with PBEsol, and then, with r²SCAN, the best at each charge that the defect held. A relaxation stops, often at its first step in the second functional, once it is predicted to gain under 4 meV more in the first or 8 meV in the second (16 after its first step), and that gain is counted. One that runs out of steps may have up to 50 meV left. The size correction (after Kumagai and Oba) uses a static permittivity of 13.0. Of the structures in PBEsol, 16 began from random distortions, at charges of +1, 0, −1 and −2. Where PBEsol left other forms near the best there, the lowest few were relaxed in r²SCAN too. That stage found no clearly lower state that is counted.", "Only the nearest neighbours are listed, so longer bonds may be left out.", "Every value leaves out spin–orbit coupling, which in r²SCAN narrows the host's gap by 0.06 eV (7%). It is strong in the 5d shell of Ir, so any level or spin that involves that shell is less sure.", "The host was relaxed with its symmetry kept. On a coarser k-mesh that both codes took, VASP's gap with the supercell's PAW files differs from our DFT code's in HSE06 by +0.009 eV (+0.9%), and in DD-RSH-CAM by +0.058 eV (+5.8%). The conduction-band bottom is set by our DFT code's gap, so depths below it from VASP's cells would change by as much against VASP's own.", "DD-RSH-CAM's share of exact exchange comes from the electronic permittivity in r²SCAN, and wasn't made self-consistent. Fitted to the screening in the random-phase approximation on r²SCAN's bands, its inverse range is 1.22 Å⁻¹.", "The search can still miss a lower structure. In 91 settled defects of a random sample, twelve further random starting structures at each charge that they held lowered the least energy at some Fermi level by over 0.1 eV in 11, in r²SCAN's first supercell. The median of those falls was 0.4 eV (17% of the gap), and the largest 1.9 eV. Counting unstable charges too, 27 of 424 states fell by over 0.1 eV. This record's values include no such further random structures.", "To scale any error here, 0.1 eV is 9.1% of this crystal's gap in HSE06. The tests and other runs of ours that the methods' notes cite mostly used earlier builds of the programs."], "on r²SCAN": ["Aligned by the mean electrostatic potential, HSE06's valence-band top lies 0.21 eV below r²SCAN's, and its conduction-band bottom 0.11 eV above r²SCAN's, whose gap is 0.78 eV with the supercell's settings. Unless it is said below, a deep level stays put while those edges move, so its depth changes by that edge's shift.", "With r²SCAN, VASP also relaxed the states that are stable or nearly so in a larger supercell, of 128 atoms whose images lie 15.7 Å apart, and corrected them likewise. That changed their energies by −0.02 eV at +1, +0.23 eV at 0, +0.58 eV at −1 and +0.52 eV at −2. In that cell they and the perfect crystal were last relaxed with four k-points in place of one, which by itself changed their energies by up to 0.34 eV. The results include those changes, while the structures and the relaxation that follows a capture are the first cell's. Any other charge takes the change of the nearest one that was repeated. Counting from the valence-band top, the first cell alone gave (+1/0) at 0.10 eV; (0/−1) at 0.45 eV. A still larger cell might move (+1/0), (0/−1) and the formation energy by up to as much again, either way.", "At a charge of −1, it has 4 Si at 2.29 Å, where Ge had 4 Si at 2.40 Å. At a charge of 0, with one unpaired electron and 40% of the atoms' spin on one Ir, it has 4 Si at 2.32 Å, where Ge had 4 Si at 2.40 Å. At a charge of +1, it has 4 Si at 2.34 Å, where Ge had 4 Si at 2.40 Å.", "These energies put the crystal 14 meV per atom above its competing phases of other formulas, which is within the functional's error, so it is taken as level with them, which narrows the chemical potentials' range or fixes them.", "At a charge of +1 the defect can capture an electron from the conduction-band bottom, which frees 0.74 eV. The atoms then move, by 2.6 amu^½ Å in mass-weighted distance, and give 0.20 eV to phonons. By the forces that set off that motion, the phonons' mean energy is 32 meV. Any error in HSE06's gap passes into these energies. This isn't the light of a transition within Ir's own d or f shells, which wasn't calculated. In our tests of an earlier version of this method in GaN, emission peaks were 0.15 to 0.9 eV too low, or 4 to 26% of its gap. In r²SCAN a larger supercell with four k-points makes the relaxation energy 80% lower. If the defect's level is nearly degenerate, those four can hide a real Jahn–Teller distortion, and that cell's value may itself be too low. Neither cell's value is known to be right. This capture's own is the first cell's, so it and the distance, Huang–Rhys factor, barrier and emission that go with it can't be trusted. The zero-phonon line doesn't depend on it.", "Where Ir has a partly filled d or f shell, its levels are less sure, since r²SCAN misplaces such a shell.", "The chemical potentials rest on energies at 0 K in r²SCAN, by our DFT code, of the elements, the host and any competing phases, each relaxed within its symmetry and searched for lower magnetic states in small cells. Those phases were picked from lists of known and predicted crystals by earlier calculations and learned potentials' estimates, so one may have been missed. Unmeasured cells that seem to be only the host with a little of the guest weren't counted.", "At a charge of −1 the larger supercell changed the energy by far more than is usual, so the two cells may have relaxed to different structures, and the energies and levels there are less sure."], "on HSE06": ["Our DFT code then relaxed the perfect cell and six of the defect's structures in HSE06, on the same lattice. The perfect cell's atoms hardly moved. The valence-band top is the perfect cell's highest level, moved by HSE06's step from its k-point to the true top, and the gap of 1.1 eV is HSE06's by our DFT code.", "At each structure's end our DFT code searched for a lower electronic state, with the net spin free. The atoms were held in that search, so it can miss a state that is lower only once they have moved. For the states that count it found none more than 0.03 eV lower.", "With r²SCAN, VASP also relaxed the states that are stable or nearly so in a larger supercell, of 128 atoms whose images lie 15.7 Å apart, and corrected them likewise. That changed their energies by −0.02 eV at +1, +0.23 eV at 0, +0.58 eV at −1 and +0.52 eV at −2. In that cell they and the perfect crystal were last relaxed with four k-points in place of one, which by itself changed their energies by up to 0.34 eV. HSE06 wasn't run in that cell, and its energies at those charges are given the same changes. A still larger cell might move a level by up to as much again, either way. Any other charge takes the change of the nearest one that was repeated.", "As the Fermi level rises through the gap, the defect's charge goes from +1 to 0, then −1. (+1/0) lies 0.31 eV above the valence-band top and 0.79 eV below the conduction-band bottom. (0/−1) lies 0.71 eV above the valence-band top and 0.38 eV below the conduction-band bottom.", "Counting from the valence-band top, the study from r²SCAN's energies, in the same gap, has (+1/0) at 0.35 eV; (0/−1) at 0.79 eV.", "At a charge of −1, it has 4 Si at 2.28 Å, where Ge had 4 Si at 2.40 Å, and lies 0.3 Å off the site. At a charge of 0, with one unpaired electron and 42% of the atoms' spin on one Ir and one Si, it has 4 Si at 2.32 Å, where Ge had 4 Si at 2.40 Å. At a charge of +1, it has 4 Si at 2.34 Å, where Ge had 4 Si at 2.40 Å.", "The defect's own relaxation in HSE06 gained 0.00 eV at +1, 0.00 eV at 0, 0.01 eV at −1, 0.01 eV at −2 and 0.01 eV at −3.", "At a charge of −1 the defect can capture a hole from the valence-band top, which frees 0.71 eV. The atoms then move, by 3.5 amu^½ Å in mass-weighted distance, and give 0.29 eV to phonons. Any error in HSE06's gap passes into these energies. With the atoms held, the captured hole's level lies near its band as the supercell's own run has that, which needn't be at the edge from which these energies count. So it may be mixed with that band's states, which would weaken the forces, and the phonons' energy, the Huang–Rhys factor and any emission's width aren't settled. This isn't the light of a transition within Ir's own d or f shells, which wasn't calculated. This hybrid's light, as it's calculated here, wasn't checked against measurement. In r²SCAN a larger supercell with four k-points makes the relaxation energy 35% lower. With those four the defect's level is a partly filled band, which can hide a real Jahn–Teller distortion, so that cell's value may itself be too low. Neither cell's value is known to be right. This capture's own is the first cell's, so it and the distance, Huang–Rhys factor, barrier and emission that go with it can't be trusted. The zero-phonon line doesn't depend on it.", "Where Ir has a partly filled d or f shell, its levels are less sure, since its starting structures and spins come from semilocal functionals, and a hybrid too can misplace such a shell.", "At a charge of −1 the larger supercell changed the energy by far more than is usual, so the two cells may have relaxed to different structures, and the energies and levels there are less sure. The capture's numbers may then be far off, since its energy includes that change, and its relaxation is the first cell's."], "on DD-RSH-CAM": ["Our DFT code then relaxed the perfect cell and six of the defect's structures in DD-RSH-CAM, on the same lattice. The perfect cell's atoms hardly moved. The valence-band top is the perfect cell's highest level, moved by DD-RSH-CAM's step from its k-point to the true top, and the gap of 1.0 eV is DD-RSH-CAM's by our DFT code. DD-RSH-CAM's share of exact exchange falls from 100% at short range to 8% at long range, which is the inverse of the crystal's electronic permittivity, and is half way between at 0.4 Å.", "At each structure's end our DFT code searched for a lower electronic state, with the net spin free. The atoms were held in that search, so it can miss a state that is lower only once they have moved. For the states that count it found none more than 0.03 eV lower.", "With r²SCAN, VASP also relaxed the states that are stable or nearly so in a larger supercell, of 128 atoms whose images lie 15.7 Å apart, and corrected them likewise. That changed their energies by −0.02 eV at +1, +0.23 eV at 0, +0.58 eV at −1 and +0.52 eV at −2. In that cell they and the perfect crystal were last relaxed with four k-points in place of one, which by itself changed their energies by up to 0.34 eV. DD-RSH-CAM wasn't run in that cell, and its energies at those charges are given the same changes. A still larger cell might move a level by up to as much again, either way. Any other charge takes the change of the nearest one that was repeated.", "As the Fermi level rises through the gap, the defect's charge goes from +1 to 0, then −1. (+1/0) lies 0.31 eV above the valence-band top and 0.70 eV below the conduction-band bottom. (0/−1) lies 0.69 eV above the valence-band top and 0.32 eV below the conduction-band bottom.", "Counting from the valence-band top, the study from r²SCAN's energies, in HSE06's gap of 1.1 eV, has (+1/0) at 0.35 eV; (0/−1) at 0.79 eV. That puts (+1/0) 0.74 eV and (0/−1) 0.30 eV below HSE06's conduction-band bottom.", "At a charge of −1, it has 4 Si at 2.27 Å, where Ge had 4 Si at 2.40 Å, and lies 0.3 Å off the site. At a charge of 0, with one unpaired electron and 41% of the atoms' spin on one Ir and one Si, it has 4 Si at 2.30 Å, where Ge had 4 Si at 2.40 Å. At a charge of +1, it has 4 Si at 2.32 Å, where Ge had 4 Si at 2.40 Å.", "The defect's own relaxation in DD-RSH-CAM gained 0.01 eV at +1, 0.01 eV at 0, 0.01 eV at −1, 0.01 eV at −2 and 0.01 eV at −3.", "At a charge of −1 the defect can capture a hole from the valence-band top, which frees 0.69 eV. The atoms then move, by 3.4 amu^½ Å in mass-weighted distance, and give 0.29 eV to phonons. Any error in DD-RSH-CAM's gap passes into these energies. With the atoms held, the captured hole's level lies near its band as the supercell's own run has that, which needn't be at the edge from which these energies count. So it may be mixed with that band's states, which would weaken the forces, and the phonons' energy, the Huang–Rhys factor and any emission's width aren't settled. This isn't the light of a transition within Ir's own d or f shells, which wasn't calculated. This hybrid's light, as it's calculated here, wasn't checked against measurement. In r²SCAN a larger supercell with four k-points makes the relaxation energy 35% lower. With those four the defect's level is a partly filled band, which can hide a real Jahn–Teller distortion, so that cell's value may itself be too low. Neither cell's value is known to be right. This capture's own is the first cell's, so it and the distance, Huang–Rhys factor, barrier and emission that go with it can't be trusted. The zero-phonon line doesn't depend on it.", "Where Ir has a partly filled d or f shell, its levels are less sure, since its starting structures and spins come from semilocal functionals, and a hybrid too can misplace such a shell.", "At a charge of −1 the larger supercell changed the energy by far more than is usual, so the two cells may have relaxed to different structures, and the energies and levels there are less sure. The capture's numbers may then be far off, since its energy includes that change, and its relaxation is the first cell's."]}, "run_times": ["HSE06 single point, with a search for lower states, in our DFT code, 2 runs (54 atoms): 12 to 15 s each on one H200.", "HSE06 relaxation, with a search for lower states, in our DFT code, 7 runs (54 atoms): 12 to 44 s each on one H200.", "HSE06 band edges of the host in our DFT code (2 atoms): 5 s on 16 vCPUs (AMD EPYC).", "DD-RSH-CAM single point, with a search for lower states, in our DFT code, 2 runs (54 atoms): 16 to 30 s each on one H200.", "DD-RSH-CAM relaxation, with a search for lower states, in our DFT code, 2 runs (54 atoms): 13 to 35 s each on one H100.", "DD-RSH-CAM band edges of the host in our DFT code (2 atoms): 7 s on 16 vCPUs (AMD EPYC).", "DD-RSH-CAM relaxation, with a search for lower states, in our DFT code, 5 runs (54 atoms): 22 to 52 s each on one H200.", "HSE06 single point of a reference in our DFT code, 2 runs (1 to 2 atoms): 16 to 20 s each on 8 vCPUs (AMD EPYC).", "r²SCAN single point, with a search for lower states, in our DFT code, 4 runs (54 atoms): 50 to 137 s each on 8 vCPUs (AMD EPYC, Intel Xeon).", "r²SCAN single point of a reference in our DFT code, 2 runs (1 to 2 atoms): 4 to 5 s each on 8 vCPUs (AMD EPYC).", "G₀W₀ of the host in our DFT code (2 atoms): 24 s on 16 vCPUs (Intel Xeon).", "G₀W₀ of a doped supercell in our DFT code, 2 runs (54 atoms): 76 to 112 s each on 16 vCPUs (AMD EPYC, Intel Xeon)."]}